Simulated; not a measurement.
{"formula": "SiC", "crystal": "4H-SiC", "space_group": "P6_3mc", "property": "how much a point defect lowers the lattice thermal conductivity", "of": {"defect": "Na between the atoms", "charge": 1, "unpaired_electrons": 0, "masses_amu": {"Na": 23.0}, "1e20_per_cm3_as_percent_of_the_atoms": 0.1}, "series": ["Defects between the atoms in 4H-SiC, at a charge of +1, as scatterers of heat", "Na between the atoms in 4H-SiC, at each charge, as a scatterer of heat", "Na between the atoms in different crystals, at a charge of +1, as a scatterer of heat"], "method": {"programs": "VASP 6.6.1 for the forces, phono3py 4.13 for three-phonon scattering and the Boltzmann equation, FourPhonon 1.3 for four-phonon scattering, and our own scripts for the sum over the three lowest branches, isotope scattering (by Tamura's formula), relaxations, force constants and T-matrix", "steps": ["The defect's spin and starting structure were taken from a separate search of ours in VASP, among several structures. By that search's energies in r²SCAN, set against HSE06's band edges, this is its stable charge for Fermi levels from 0 to 3.09 eV above the valence-band top, in a gap of 3.14 eV.", "It was relaxed in r²SCAN in supercells of 72 and 256 sites, and from r²SCAN's structure in HSE06 and in PBEsol in 72, each at that method's own lattice constants, in a uniform background charge. Since one k-point can distort a defect in the small supercell, r²SCAN relaxed it there with 3 symmetric ones, and the force that one alone then leaves was taken out of the other two methods' relaxations. Its distances and stretching constants are given for the large supercell in r²SCAN, and for the small one in the other two.", "In each of those, force constants were calculated for the guest and its first neighbours, and for any far-moved or spin-bearing atoms and their neighbours, by moves of ±0.02 Å, with symmetry used for equivalent atoms. HSE06 and PBEsol take the change from the small supercell to the large one from r²SCAN. Further out, to about 8 Å, the change in the force constants comes from the defect's strain and the pure crystal's third-order constants.", "Each phonon's rate of scattering is the T-matrix's, which holds to all orders for one defect in an endless crystal (after Mingo and others, 2010). It's averaged over the defect's orientations, multiplied by the concentration, and added to the phonon's other rates. A rate that is given for a frequency is a weighted mean over the phonons within about 12% of it, each scaled to it as the fourth power (or within about 20% and as the square, for the pure crystal's). So near a sharp resonance it can be far from the rate at that very frequency. Mass and bonds interfere, so their separate parts don't add up to the whole. A resonance here is a frequency at which one scattering channel's phase shift rises through an odd multiple of π/2, where that channel scatters as strongly as it can. It may be sharp or very broad, and is counted only if the shift goes on by at least 0.1π before it falls back. The shifts are found with the crystal's spectrum smoothed over about 0.2% of its highest frequency, so a resonance that needs a sharper feature of that spectrum, such as a flat band's edge, isn't counted. In 200 tests on coarser grids of frequencies and wavevectors, 96% gave the same result within 3%. In the others the lowest resonance moved by up to 60%, or was found on only one grid.", "The pure crystal was relaxed in each method, at 0 K and with no thermal expansion. HSE06's was relaxed in r²SCAN with the hybrid's change in the forces and stress added, as found in a supercell of 72 atoms.", "Its harmonic force constants come from moving each atom by ±0.02 Å, in r²SCAN in a supercell of 256 atoms. HSE06's and PBEsol's are those, plus the method's own difference from r²SCAN in 72 atoms. Each supercell has one k-point, away from Γ, and a cutoff of 420 eV. The dipoles' long-range part has VASP's Born charges in PBEsol, and the electronic permittivity in r²SCAN from our DFT code. It's multiplied by 1.02 in HSE06 and 0.92 in PBEsol, as fitted to their distant force constants.", "Its third- and fourth-order constants were fitted to the forces in small, randomly shaken supercells, in r²SCAN and in PBEsol. HSE06 has no fit of its own. It takes r²SCAN's, with the third order multiplied by 1.03, the ratio of the two methods' cubic forces in one shaken supercell.", "The conductivity is the lattice's alone, with three-phonon, four-phonon and natural isotope scattering, and is a mean over directions unless one is named. Relaxation times were summed over a mesh of 3,703 wavevectors, except in the three lowest branches, which our own script summed over 6,000 distinct ones that crowd towards Γ. There the three- and four-phonon rates are interpolated, with the three-phonon ones near Γ calculated on meshes two and four times as fine. For longer waves than were calculated, both are taken to fall as the square of the frequency. What the full solution of the Boltzmann equation adds to the relaxation times' result was taken from a mesh of 1,125 wavevectors, and the tunnelling between branches was added."], "known_error": "This method missed our pass mark against measurements at 300 K. For 11 impurities that give few free carriers, r²SCAN's added thermal resistivity is typically off by a factor of 1.6, either way, where the mark was 1.5. The worst three are off by 2.5 to 3, and the conductivity itself typically by 22%. Of 21 pairs of their samples that differ clearly, 15 are in the right order. A twelfth impurity gave no result. No interstitial is in that check. It's much worse for dopants that give free carriers. For five in Si, 3C-SiC and GaN, the measured added resistivity is typically four times r²SCAN's, and can be far more, probably because the carriers' own scattering is left out. So these values aren't those of a crystal with that many free carriers. The change in the force constants is cut off beyond the nearest atoms, in every method alike. Against r²SCAN's own forces for a frozen sound wave, on ten dopants, that put the bonds' part of the scattering off by about 10% in the middle of the acoustic band, and by a typical factor of 1.5 (2.7 at worst) at the lowest frequencies tested, either way. Against published calculations of 12 defects, r²SCAN's added resistivity is within 40% for nine. For three shallow dopants it's about two to four times smaller than theirs, which we haven't explained."}, "results": {"r²SCAN": {"mean_conductivity_at_300_K_without_free_carriers_W_per_m_K": {"pure": 412, "1e17 per cm³": 412, "1e18 per cm³": 409, "1e19 per cm³": 383, "1e20 per cm³": 278, "1e21 per cm³": 132}, "defects_per_cm3_that_lower_it_by": {"a tenth": 1.5e+19, "half": 3e+20}, "with_1e20_defects_per_cm3": {"fall_at_300_K_percent": 33, "added_thermal_resistivity_at_300_K_m_K_per_kW": 1.2, "conductivity_at_300_K_with_part_of_the_scattering_W_per_m_K": {"the change of the bonds alone, as if the guest had no mass": 307}, "other_conductivities_W_per_m_K": {"across c, at 300 K": {"pure": 438, "with_defects": 289}, "along c, at 300 K": {"pure": 360, "with_defects": 256}, "at 200 K": {"pure": 898, "with_defects": 532}, "at 400 K": {"pure": 260, "with_defects": 188}, "at 600 K": {"pure": 150, "with_defects": 118}, "with boundaries that limit free paths to 20 nm, at 300 K": {"pure": 32.1, "with_defects": 25.1}, "with boundaries that limit free paths to 100 nm, at 300 K": {"pure": 93.8, "with_defects": 60.0}, "with boundaries that limit free paths to 1000 nm, at 300 K": {"pure": 233, "with_defects": 140}}, "below_which_half_of_the_heat_is_carried_by_relaxation_times_at_300_K": {"frequency_THz": {"pure": 5.1}, "free_path_nm": {"pure": 700}}, "mean_scattering_rates_of_phonons_at_300_K_per_ns": {"2 THz": {"by_the_defects": 0.097, "by_their_bonds_alone": 0.048, "in_the_pure_crystal": 1.9}, "3 THz": {"by_the_defects": 0.51, "by_their_bonds_alone": 0.25, "in_the_pure_crystal": 6.6}, "4 THz": {"by_their_bonds_alone": 0.84, "in_the_pure_crystal": 6.6}, "6 THz": {"by_the_defects": 9.8, "by_their_bonds_alone": 5.0, "in_the_pure_crystal": 22}, "8 THz": {"by_the_defects": 52, "by_their_bonds_alone": 33, "in_the_pure_crystal": 30}, "12 THz": {"in_the_pure_crystal": 100}}}, "lowest_resonance": {"frequency_THz": 9.9}, "the_guest's_neighbours": [{"to": "3 C", "distance_Å": 2.09, "stretching_constant_eV_per_Å2": 7.9}, {"to": "3 Si", "distance_Å": 2.18, "stretching_constant_eV_per_Å2": 10.2}, {"to": "3 C", "distance_Å": 2.37, "stretching_constant_eV_per_Å2": 1.9}, {"to": "3 Si", "distance_Å": 2.47, "stretching_constant_eV_per_Å2": 5.0}], "principal_stiffnesses_against_moving_that_atom_alone_eV_per_Å2": {"Na": [16.7, 24.2, 24.2]}}, "HSE06": {"mean_conductivity_at_300_K_without_free_carriers_W_per_m_K": {"pure": 454, "1e17 per cm³": 453, "1e18 per cm³": 450, "1e19 per cm³": 419, "1e20 per cm³": 298, "1e21 per cm³": 137}, "defects_per_cm3_that_lower_it_by": {"a tenth": 1.4e+19, "half": 2.6e+20}, "with_1e20_defects_per_cm3": {"fall_at_300_K_percent": 34, "added_thermal_resistivity_at_300_K_m_K_per_kW": 1.1, "conductivity_at_300_K_with_part_of_the_scattering_W_per_m_K": {"the change of the bonds alone, as if the guest had no mass": 333}, "other_conductivities_W_per_m_K": {"across c, at 300 K": {"pure": 482, "with_defects": 310}, "along c, at 300 K": {"pure": 396, "with_defects": 276}, "at 200 K": {"pure": 973, "with_defects": 557}, "at 400 K": {"pure": 287, "with_defects": 204}, "at 600 K": {"pure": 165, "with_defects": 129}, "with boundaries that limit free paths to 20 nm, at 300 K": {"pure": 33.0, "with_defects": 25.8}, "with boundaries that limit free paths to 100 nm, at 300 K": {"pure": 98.2, "with_defects": 61.9}, "with boundaries that limit free paths to 1000 nm, at 300 K": {"pure": 251, "with_defects": 146}}, "below_which_half_of_the_heat_is_carried_by_relaxation_times_at_300_K": {"frequency_THz": {"pure": 5.1}, "free_path_nm": {"pure": 820}}, "mean_scattering_rates_of_phonons_at_300_K_per_ns": {"2 THz": {"in_the_pure_crystal": 1.8}, "3 THz": {"in_the_pure_crystal": 6.0}, "4 THz": {"in_the_pure_crystal": 5.9}, "6 THz": {"in_the_pure_crystal": 20}, "8 THz": {"in_the_pure_crystal": 30}, "12 THz": {"in_the_pure_crystal": 91}}}, "lowest_resonance": "none up to 13 THz, below which over 90% of the pure crystal's heat is carried", "the_guest's_neighbours": [{"to": "3 C", "distance_Å": 2.07, "stretching_constant_eV_per_Å2": 8.4}, {"to": "3 Si", "distance_Å": 2.17, "stretching_constant_eV_per_Å2": 10.5}, {"to": "3 C", "distance_Å": 2.36, "stretching_constant_eV_per_Å2": 2.0}, {"to": "3 Si", "distance_Å": 2.46, "stretching_constant_eV_per_Å2": 5.2}], "principal_stiffnesses_against_moving_that_atom_alone_eV_per_Å2": {"Na": [16.7, 24.2, 24.2]}}, "PBEsol": {"mean_conductivity_at_300_K_without_free_carriers_W_per_m_K": {"pure": 415, "1e17 per cm³": 414, "1e18 per cm³": 411, "1e19 per cm³": 384, "1e20 per cm³": 273, "1e21 per cm³": 124}, "defects_per_cm3_that_lower_it_by": {"a tenth": 1.5e+19, "half": 2.6e+20}, "with_1e20_defects_per_cm3": {"fall_at_300_K_percent": 34, "added_thermal_resistivity_at_300_K_m_K_per_kW": 1.3, "conductivity_at_300_K_with_part_of_the_scattering_W_per_m_K": {"the change of the bonds alone, as if the guest had no mass": 304}, "other_conductivities_W_per_m_K": {"across c, at 300 K": {"pure": 440, "with_defects": 283}, "along c, at 300 K": {"pure": 363, "with_defects": 253}, "at 200 K": {"pure": 888, "with_defects": 504}, "at 400 K": {"pure": 262, "with_defects": 187}, "at 600 K": {"pure": 151, "with_defects": 118}, "with boundaries that limit free paths to 20 nm, at 300 K": {"pure": 31.6, "with_defects": 24.6}, "with boundaries that limit free paths to 100 nm, at 300 K": {"pure": 92.0, "with_defects": 58.0}, "with boundaries that limit free paths to 1000 nm, at 300 K": {"pure": 230, "with_defects": 136}}, "below_which_half_of_the_heat_is_carried_by_relaxation_times_at_300_K": {"frequency_THz": {"pure": 4.9}, "free_path_nm": {"pure": 850}}, "mean_scattering_rates_of_phonons_at_300_K_per_ns": {"2 THz": {"by_the_defects": 0.12, "by_their_bonds_alone": 0.061, "in_the_pure_crystal": 2.2}, "3 THz": {"by_the_defects": 0.63, "by_their_bonds_alone": 0.33, "in_the_pure_crystal": 6.0}, "4 THz": {"by_the_defects": 2.1, "by_their_bonds_alone": 1.1, "in_the_pure_crystal": 5.8}, "6 THz": {"by_the_defects": 13, "by_their_bonds_alone": 6.6, "in_the_pure_crystal": 23}, "8 THz": {"by_the_defects": 69, "by_their_bonds_alone": 48}, "12 THz": {"in_the_pure_crystal": 100}}}, "lowest_resonance": "none up to 12 THz, below which over 90% of the pure crystal's heat is carried", "the_guest's_neighbours": [{"to": "3 C", "distance_Å": 2.08, "stretching_constant_eV_per_Å2": 7.9}, {"to": "3 Si", "distance_Å": 2.19, "stretching_constant_eV_per_Å2": 10.0}, {"to": "3 C", "distance_Å": 2.37, "stretching_constant_eV_per_Å2": 1.8}, {"to": "3 Si", "distance_Å": 2.46, "stretching_constant_eV_per_Å2": 5.0}], "principal_stiffnesses_against_moving_that_atom_alone_eV_per_Å2": {"Na": [15.8, 22.9, 22.9]}}}, "structure": {"host": {"cell_in_Å": {"r²SCAN": {"a": 3.076, "c": 10.071}, "HSE06": {"a": 3.069, "c": 10.048}, "PBEsol": {"a": 3.079, "c": 10.08}}, "sites_in_r²SCAN": [["Si", "2a", 0.0, 0.0, 0.0], ["Si", "2b", 0.3333, 0.6667, 0.25], ["C", "2a", 0.0, 0.0, 0.1874], ["C", "2b", 0.3333, 0.6667, 0.4381]], "starting_structure": "a calculated one from the Alexandria database"}, "the_guest's_place_in_r²SCAN_as_fractions_of_the_cell": [0.667, 0.334, 0.342], "nearby_atoms_in_r²SCAN_in_Å_from_the_guest_with_x_along_a_and_y_in_the_plane_of_a_and_b": [["Na", 0.0, 0.0, 0.0], ["C", -1.59, 0.92, 0.99], ["C", 0.0, -1.84, 0.99], ["C", 1.59, 0.92, 0.99], ["Si", 1.68, 0.97, -1.0], ["Si", -1.68, 0.97, -1.0], ["Si", 0.0, -1.94, -1.0], ["C", -1.54, -0.89, -1.56], ["C", 1.54, -0.89, -1.56], ["C", 0.0, 1.78, -1.56], ["Si", -1.6, -0.92, 1.65], ["Si", 1.6, -0.92, 1.65], ["Si", 0.0, 1.84, 1.65]]}, "notes": {"on all the methods": ["These values are for this defect alone, spread at random, with no clusters or precipitates. The higher concentrations may be far more than the crystal can dissolve.", "A charged defect comes with free carriers or with other defects that balance its charge, and their own scattering is left out, as is any heat that carriers conduct. For a shallow dopant, the free carriers can scatter more than the dopant does.", "The charge's pull on the ions is included only within the supercell. In 16 tests in r²SCAN, carrying it on to 11 Å by Coulomb's law typically raised the added resistivity by about 10% (from −4 to +21%), so it's probably a little low here, unless other charges screen that pull. The rates at the lowest frequencies typically rose by half, and at most nearly threefold, while some others fell. In 56 more tests it moved the lowest resonance by over 10% in about a tenth, and at most by a factor of two.", "Spin–orbit coupling is left out.", "In r²SCAN, the added resistivity at 1e20 per cm³ changes by 1.9% without the finest mesh of wavevectors, by relaxation times.", "In the small supercell, one k-point leaves a force of up to 0.12 eV/Å in r²SCAN on the structure that was relaxed with several. So the defect feels its periodic images strongly there, and the other methods' differences from r²SCAN are less sure.", "The pure crystal's own force constants and scattering rates were calculated once beforehand, in 392 core-hours, which the runs below leave out.", "VASP prints its BRMIX warning once in a charged cell's first, rough run, since that starts from neutral atoms' density. That one is harmless."]}, "run_times": ["r²SCAN relaxation in VASP, 3 runs (73 to 257 atoms): 663 to 2,213 s each on 32 vCPUs (AMD EPYC, Intel Xeon).", "r²SCAN relaxation in VASP (73 atoms): 181 s on 16 vCPUs (AMD EPYC).", "r²SCAN force constants in VASP (73 atoms): 1,240 s on 16 vCPUs (AMD EPYC).", "the change in the force constants, and the supercell's stability, 4 runs: 2 to 3 s each on 4 vCPUs (AMD EPYC, Intel Xeon).", "r²SCAN force constants in VASP, 5 runs (257 atoms): 1,092 to 2,755 s each on 32 vCPUs (AMD EPYC, Intel Xeon).", "the T-matrix, and the Boltzmann equation in phono3py, 3 runs: 229 to 357 s each on 16 vCPUs (AMD EPYC, Intel Xeon).", "the scattering's phase shifts, for any resonances, 3 runs: 63 to 71 s each on 16 vCPUs (AMD EPYC, Intel Xeon).", "HSE06 relaxation in VASP (73 atoms): 205 s on 16 vCPUs (AMD EPYC).", "HSE06 force constants in VASP (73 atoms): 1,822 s on 16 vCPUs (AMD EPYC).", "PBEsol relaxation in VASP (73 atoms): 37 s on 16 vCPUs (Intel Xeon).", "PBEsol force constants in VASP (73 atoms): 372 s on 16 vCPUs (Intel Xeon)."]}